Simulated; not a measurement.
{"formula": "Cs3MnO3", "space_group": "P-1", "property": "band gap and magnetic moments under pressure", "method": {"name": "r²SCAN+U (U = 1.7 eV on Mn), from cells of slightly less and more volume with the shape and atoms relaxed, at 0 K", "program": "dft", "known_error": "In our tests of r²SCAN on nine mostly stiff crystals without moments, the gap's dE/d ln V was on average 1.0 eV from the measured one and its dE/dP 7 meV per GPa, though a soft crystal's error per GPa can be many times that, and those tests say nothing of a magnet's slopes."}, "notes": ["The remaining notes are on the crystal's structure and ground state.", "In our tests on oxides, the gap in r²SCAN with a U missed measured ones by 0.5 eV on average, and was about as often too wide as too narrow.", "r²SCAN+U can choose the wrong magnetic order, or give one to a crystal that really has none."], "caution": "Some of these results are doubtful; see the notes after them.", "structure": {"cell": {"a": 6.985, "b": 7.404, "c": 7.367, "alpha": 78.3, "beta": 63.3, "gamma": 89.5}, "sites": [["Cs", "2i", 0.0098, 0.1581, 0.1455], ["Cs", "2i", 0.432, 0.9542, 0.2912], ["Cs", "2i", 0.4607, 0.5345, 0.7484], ["Mn", "2i", 0.006, 0.6476, 0.3392], ["O", "2i", 0.141, 0.5998, 0.5243], ["O", "2i", 0.2219, 0.2292, 0.6764], ["O", "2i", 0.2382, 0.7759, 0.0948]], "relaxed_in": "r²SCAN+U (U = 1.7 eV on Mn)", "starting_structure": "a calculated one from the Open Quantum Materials Database"}, "values": {"gap_slope_with_pressure_meV_per_GPa": -27.1, "gap_slope_with_log_volume_eV": 0.74, "least_direct_gap_slope_with_log_volume_eV": 0.49, "log_moment_slope_with_log_volume": 0.07, "hydrostatic_bulk_modulus_GPa": 27.5}, "ground_state": {"method": "r²SCAN+U", "program": "dft", "energy_above_hull_meV_per_atom": 0, "band_gap_eV": 2.07, "magnetic_order": "antiferromagnetic"}, "notes_on_the_results": {"notes": ["With 2% less and more volume (steps of 0.02 in ln V), and the shape and atoms relaxed, in the same magnetic order, the pressure changes by +0.61 and −0.49 GPa, which is a bulk modulus of 27.5 GPa. Each 1% of volume changes a by 0.13%, b by 0.46% and c by 0.34%, and the angles too.", "The r²SCAN+U gap changes by −14 meV when squeezed and by +16 meV when stretched, so dE/d ln V is 0.74 eV and dE/dP is −27.1 meV per GPa.", "The least direct gap changes by −9 meV when squeezed and by +11 meV when stretched, so its dE/d ln V is 0.49 eV and its dE/dP is −17.7 meV per GPa.", "The integral of the spin density's size, which is 0.60 μB per atom, changes by −0.15% when squeezed and by +0.14% when stretched, so d ln m/d ln V is 0.07.", "A slope of under 1 eV in the volume is within the method's error, so even its sign is unsure."]}, "run_times": {"this_property": ["r²SCAN+U relaxation in a fixed cell, 11 runs (14 atoms, 120 k-points, spin-polarised): from 71 s (3 steps) to 3.1 min (4 steps) on 16 vCPUs (AMD EPYC), summing to 19 min.", "r²SCAN+U single point with band energies, 3 runs (14 atoms, 120 k-points, spin-polarised): from 32 s to 56 s (both of those: bands at 37 k-points) on 16 vCPUs (AMD EPYC), summing to 2.3 min.", "Together these used 5.8 vCPU-hours."]}}